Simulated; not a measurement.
{"formula": "Sc3MgN", "space_group": "Cm", "property": "Bader charges", "method": {"name": "r²SCAN, with Bader's analysis of the density", "program": "our DFT code", "known_error": "In our tests on over 100 crystals, our DFT code's and VASP's mean charges of an element differed by 0.01 e in the median, and by about 0.3 e at most, in perchlorates, where our DFT code's match a calculation with all the electrons."}, "notes": ["Sites are numbered by element in the order of the structure's list, and are given only where an element's atoms differ by 0.05 e or more.", "A Bader charge is not an oxidation state: in a salt it's usually smaller, and in an alloy it also counts how the atoms share the space.", "Our own script averages the atoms' charges, and gives any maximum of the density on a bond between two like atoms of a non-metal or metalloid to those atoms.", "Electrons between the atoms, as in an electride, count as an atom's unless the density has a maximum there.", "The remaining notes are on the crystal's structure and ground state.", "r²SCAN can give a metal moments that are too large, or that the real one lacks, and can choose the wrong order."], "caution": "The crystal's structure or ground state is in some doubt; see the notes after the results.", "structure": {"cell": {"a": 21.26, "b": 3.223, "c": 5.604, "beta": 95.06}, "sites": [["Sc", "2a", 0, 0, 0], ["Sc", "2a", 0.1139, 0, 0.7033], ["Sc", "2a", 0.3678, 0, 0.7912], ["Sc", "2a", 0.4979, 0, 0.5009], ["Sc", "2a", 0.6141, 0, 0.2087], ["Sc", "2a", 0.7456, 0, 0.5842], ["Mg", "2a", 0.2428, 0, 0.0744], ["Mg", "2a", 0.8682, 0, 0.2888], ["N", "2a", 0.0543, 0, 0.3548], ["N", "2a", 0.5562, 0, 0.8519]], "relaxed_in": "r²SCAN", "starting_structure": "a calculated one from the Alexandria database"}, "values": {"mean_charges_e": {"Sc": 0.87, "Mg": -0.21, "N": -2.07}, "charges_of_unlike_sites_e": {"Sc1": 0.98, "Sc2": 1.32, "Sc3": 0.3, "Sc4": 1.43, "Sc5": 1.36, "Sc6": -0.17, "Mg1": -0.11, "Mg2": -0.3}, "mean_basin_volumes_Å3": {"Sc": 17.9, "Mg": 23.9, "N": 15.2}, "electrons_outside_the_atoms_per_formula_unit": 0.33}, "ground_state": {"method": "r²SCAN", "program": "our DFT code", "energy_above_hull_meV_per_atom": 74, "magnetic_order": "antiferromagnetic", "kind_of_order_is_decided_in_this_method": false}, "notes_on_the_results": {"notes": ["The density has maxima away from the nuclei, whose 0.33 electrons per formula unit belong to no atom.", "The basins leave out 3% of the cell, where the density is under 0.001 electrons per bohr³ or belongs to no atom.", "The remaining notes are on the crystal's structure and ground state.", "The crystal lies 74 meV per atom above another structure of this formula, one from Alexandria in space group Pm-3m.", "The magnetic order is undecided, since the lowest states are too close to rank with confidence."]}, "run_times": {"this_property": ["Our DFT code, r²SCAN single point with Bader charges, with its SCF unconverged (20 atoms, 320 k-points, spin-polarised): 5.8 min on 16 vCPUs (AMD EPYC).", "Our DFT code, r²SCAN single point with Bader charges (20 atoms, 320 k-points, spin-polarised): 9.6 min on 32 vCPUs (Intel Xeon).", "Together these used 6.6 vCPU-hours."]}}